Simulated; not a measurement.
{"formula": "ZnSO4", "space_group": "Cmcm", "property": "surface energy and band edges", "of": {"face": "(1 1 0)", "termination": "half a plane of Zn, with O at 1.00 Å beneath it as cut"}, "method": {"name": "r²SCAN on a slab, with HSE06 for the band edges that are marked so", "program": "dft", "known_error": "In our tests on ten faces, ionisation energies were on average 0.4 eV off in HSE06 and 0.8 in r²SCAN, and up to 1.1 and 1.7 too low (MgO), and seven faces' affinities 0.3 and 0.4 eV off on average, and up to 0.9 and 1.2; the surface energy is untested."}, "notes": ["The band edges are the crystal's own, and leave out the face's states in the gap.", "The cut leaves half of one plane on each side, and a face that ends in a whole plane can have very different values.", "The cut breaks 19.6 Zn–O (2.00 to 2.16 Å) bonds per nm², for the two new faces together.", "The slab is bare and stoichiometric. A learned potential (PET-OMat) chose its cut and starting positions, from which r²SCAN relaxed it, with its middle held. A reconstruction may have been missed.", "The remaining notes are on the crystal's structure and ground state.", "The gap in r²SCAN is typically 20 to 30% too narrow, by our tests."], "caution": "Some of these results are doubtful; see the notes after them.", "structure": {"cell": {"a": 5.22, "b": 7.867, "c": 6.483}, "sites": [["Zn", "4a", 0, 0, 0], ["S", "4c", 0, 0.3501, 0.25], ["O", "8f", 0, 0.2488, 0.0612], ["O", "8g", 0.2328, 0.4621, 0.25]], "relaxed_in": "r²SCAN", "starting_structure": "a calculated one from the Alexandria database", "slab": {"atoms": 60, "thickness_A": 21.7, "surface_cell": {"a": 4.72, "b": 6.48, "gamma": 90.0}}}, "values": {"surface_energy_J_per_m2": 0.68, "ionisation_energy_eV": 7.63, "electron_affinity_eV": 3.09, "ionisation_energy_hse06_eV": 8.51, "electron_affinity_hse06_eV": 2.62, "gap_at_face_eV": 4.38, "filled_surface_states_above_valence_top_eV": 0.15, "tensile_surface_stress_averaged_over_directions_N_per_m": -1.5, "outer_atoms_move_out_from_slab_middle_A": {"Zn": -1.06}}, "ground_state": {"method": "r²SCAN", "program": "dft", "energy_above_hull_meV_per_atom": 0, "magnetic_order": "none"}, "notes_on_the_results": {"notes": ["Relaxing moves Zn atoms by up to 1.1 Å, so the values are of a face that has rearranged, and may no longer end as it was cut.", "Another cut of this face gives 0.73 J/m²."]}, "run_times": {"this_property": ["The learned potential PET-OMat, first guess at the structure, which DFT may not use (12 atoms): 15 s on 4 vCPUs (AMD EPYC).", "The learned potential PET-OMat, screening and relaxations of candidate slabs, 3 runs (at most 128 atoms): from 2.2 min (1 face) to 12 min (13 faces) on 16 vCPUs (AMD EPYC), summing to 18 min.", "r²SCAN relaxation in a fixed cell, 10 runs (cell with vacuum): from 15 s (36 atoms, 12 k-points, 6 steps) to 72 s (72 atoms, 8 k-points, 7 steps) on 16 vCPUs (Intel Xeon), summing to 6.3 min.", "r²SCAN single point, 13 runs (cell with vacuum): from 16 s (48 atoms, 10 k-points) to 84 s (72 atoms, 9 k-points) on 16 vCPUs (Intel Xeon), summing to 7.1 min.", "r²SCAN single point, 5 runs: from 13 s (12 atoms, 120 k-points) to 33 s (36 atoms, 6 k-points, cell with vacuum) on 4 vCPUs (Intel Xeon), summing to 2.0 min.", "r²SCAN single point with band energies, 5 runs (cell with vacuum): from 41 s (60 atoms, 20 k-points, bands at 22 k-points) to 3.5 min (120 atoms, 9 k-points, bands at 17 k-points) on 16 vCPUs (Intel Xeon), summing to 7.0 min.", "r²SCAN single point with band energies, 2 runs (12 atoms, bands at 1 k-point): 6 s (48 k-points) and 7 s (64 k-points) on 4 vCPUs (Intel Xeon).", "HSE06 single point, 6 runs: from 5 s (12 atoms, 48 k-points) to 2.0 min (72 atoms, 4 k-points, cell with vacuum) on 16 vCPUs (Intel Xeon), summing to 6.5 min.", "Together these used 12 vCPU-hours.", "These runs were for 5 cuts of its faces together."]}}